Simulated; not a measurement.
{"formula": "Ca3Ag4Sn2", "space_group": "C2/m", "property": "orbital make-up of the electronic states", "method": {"name": "r²SCAN, with Löwdin's projections of the states", "program": "our DFT code", "known_error": "In our tests on 61 crystals, our DFT code and VASP agreed within 0.05 eV on a centre and 1 point on a share nine times in ten, but another choice of orbitals often changes a share by 10 to 60% of itself, and typically moves a centre by 0.1 eV, or by 0.3 for an early metal's d and 0.7 for a metal's p."}, "notes": ["Our DFT code projects the states on free atoms' orbitals, made orthogonal by Löwdin's method, and our own script averages over energy, so counts and shares are approximate.", "A shell's centre is the mean energy of the middle 80% of its filled states, over all its element's atoms, and its marks are the means around their 10% and 90% points. Its count includes its share of the bonds, so a formally empty shell has one too.", "Energies are from the Fermi level, and states are counted down to −12 eV, or −17 for Sn 5s and Sn 5p. A shell may have gaps between its marks, so its centre is a mean and needn't be a level. Weight in a distant band can pull a mark far out, and the centre too.", "Densities of states are of both spins, and are converged to about 5%, except beside narrow peaks and in dips. Those at the Fermi level are averaged over about 0.1 eV, so beside a steep edge they take in its tail.", "The rest of the states lies in shells that aren't named, such as most elements' outer s, or in no orbital, as between the atoms. Most metals' empty p shells aren't projected on, so their neighbours' counts and shares take in part of that weight.", "The empty d shell of Ca is projected on for the shares, and not for the counts.", "The d shell of Ca is wide enough to take in part of the neighbours' states, so its weight at the Fermi level can be too high.", "These states are calculated without spin–orbit coupling, which would split Sn 5p."], "values": {"filled_shells": {"Ag 4d": {"electrons_per_atom": 9.9, "centre_eV": -4.86, "lower_mark_eV": -5.5, "upper_mark_eV": -4.1}, "Sn 5s": {"electrons_per_atom": 1.7, "centre_eV": -7.27, "lower_mark_eV": -8.5, "upper_mark_eV": -2.5}, "Sn 5p": {"electrons_per_atom": 3.7, "centre_eV": -2.05, "lower_mark_eV": -5.0, "upper_mark_eV": -0.3}}, "states_at_the_fermi_level_per_eV_per_atom": 0.54, "mean_states_per_eV_per_atom_in_ranges_from_the_fermi_level": {"−1.5 to 0 eV": 0.48, "−0.3 to 0 eV": 0.52, "0 to 0.3 eV": 0.49, "0 to 1.5 eV": 0.35}, "shares_at_the_fermi_level_percent": {"Sn 5p": 40, "Ca 3d": 31, "Ag 4d": 5, "Sn 5s": 1, "the rest": 22}, "states_at_the_fermi_level_per_eV_per_atom_of_its_element": {"Ca 3d": 0.5, "Ag 4d": 0.066, "Sn 5s": 0.029, "Sn 5p": 0.97}}, "structure": {"cell": {"a": 11.087, "b": 4.756, "c": 9.161, "beta": 114.78}, "sites": [["Ca", "2a", 0, 0, 0], ["Ca", "4i", 0.3484, 0, 0.3162], ["Ag", "4i", 0.0879, 0, 0.422], ["Ag", "4i", 0.2823, 0, 0.9467], ["Sn", "4i", 0.3651, 0, 0.6991]], "relaxed_in": "r²SCAN", "starting_structure": "a calculated one from the Alexandria database"}, "ground_state": {"method": "r²SCAN", "program": "our DFT code", "energy_above_hull_meV_per_atom": 61, "magnetic_order": "none"}, "notes_on_the_results": {"notes": ["Within 1.5 eV of the Fermi level the density of states, per eV and atom and averaged over about 0.1 eV, is highest (0.55) at −0.90 eV. It stays above half of that from −1.63 to +0.68 eV, which reaches beyond those 1.5 eV. Within 1.5 eV of the Fermi level it is lowest (0.26) at +0.85 eV."]}, "run_times": {"this_property": ["Our DFT code, r²SCAN single point with density of states, 2 runs (9 atoms, 9×9×9 k-mesh, 16×16×16 k-mesh for the density of states): 75 to 95 s each on 16 vCPUs (AMD EPYC).", "Of these, the runs added for the analysis of the shells (methods run: r²SCAN) used 20 vCPU-minutes.", "Of these, the runs added for the analysis of the Fermi level (methods run: r²SCAN) used 25 vCPU-minutes.", "A calculation may also rest on runs that weren't added for it."]}}